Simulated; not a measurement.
{"formula": "Cr2TaO6", "space_group": "P-31m", "property": "orbital make-up of the electronic states", "method": {"name": "r²SCAN+U (U = 1 eV on Cr), with Löwdin's projections of the states", "program": "our DFT code", "known_error": "In our tests on eleven compounds of Cr to Ni, VASP's U, which acts on other orbitals than our DFT code's, gave the d states 1 to 9 points more of the valence edge, in one made the lowest empty state another band's, and moved the d states' centre up by up to 0.4 eV and the anion's p down by up to 0.6 in the five where those were compared, while another choice of orbitals often changes a share by 10 to 60% of itself."}, "notes": ["Our DFT code projects the states on free atoms' orbitals, made orthogonal by Löwdin's method, and our own script averages over energy, so counts and shares are approximate.", "A shell's centre is the mean energy of the middle 80% of its filled states, over all its element's atoms, and its marks are the means around their 10% and 90% points. Its count includes its share of the bonds, so a formally empty shell has one too.", "What a shell has below the lowest energy that is counted, as in the 2s bands of N, O and F, is left out, so its count can be short.", "Energies are from the Fermi level, and states are counted down to −12 eV. A shell may have gaps between its marks, so its centre is a mean and needn't be a level. Weight in a distant band can pull a mark far out, and the centre too.", "The U lowers the filled states of the shell that it acts on and raises the empty ones, so these figures depend on its size.", "Densities of states are of both spins, and are converged to about 5%, except beside narrow peaks and in dips. Those at the Fermi level are averaged over about 0.1 eV, so beside a steep edge they take in its tail.", "The rest of the states lies in shells that aren't named, such as most elements' outer s, or in no orbital, as between the atoms. Most metals' empty p shells aren't projected on, so their neighbours' counts and shares take in part of that weight.", "These states are calculated without spin–orbit coupling, which would split Ta 5d.", "The remaining notes are on the crystal's structure and ground state.", "r²SCAN+U can choose the wrong magnetic order, or give one to a crystal that really has none."], "caution": "The crystal's structure or ground state is in some doubt; see the notes after the results.", "values": {"filled_shells": {"Cr 3d": {"electrons_per_atom": 4.0, "centre_eV": -2.93, "lower_mark_eV": -6.0, "upper_mark_eV": -0.4}, "Ta 5d": {"electrons_per_atom": 2.3, "centre_eV": -4.83, "lower_mark_eV": -6.4, "upper_mark_eV": -1.7}, "O 2p": {"electrons_per_atom": 4.9, "centre_eV": -3.73, "lower_mark_eV": -6.1, "upper_mark_eV": -1.5}}, "states_at_the_fermi_level_per_eV_per_atom": 0.5, "mean_states_per_eV_per_atom_in_ranges_from_the_fermi_level": {"−1.5 to 0 eV": 0.4, "−0.3 to 0 eV": 0.4, "0 to 0.3 eV": 0.34, "0 to 1.5 eV": 0.074}, "shares_at_the_fermi_level_percent": {"Cr 3d": 49, "O 2p": 47, "Ta 5d": 1, "the rest": 3}, "states_at_the_fermi_level_per_eV_per_atom_of_its_element": {"Cr 3d": 1.09, "Ta 5d": 0.05, "O 2p": 0.35}}, "structure": {"cell": {"a": 4.885, "c": 4.405}, "sites": [["Cr", "2c", "1/3", "2/3", 0], ["Ta", "1b", 0, 0, 0.5], ["O", "6k", 0.3352, 0, 0.2412]], "relaxed_in": "r²SCAN+U (U = 1 eV on Cr)", "starting_structure": "a calculated one from the Alexandria database"}, "ground_state": {"method": "r²SCAN+U", "program": "our DFT code", "energy_above_hull_meV_per_atom": 50, "magnetic_order": "ferromagnetic"}, "notes_on_the_results": {"notes": ["Within 1.5 eV of the Fermi level the density of states, per eV and atom and averaged over about 0.1 eV, is highest (0.65) at −0.75 eV. It stays above half of that from −0.93 to −0.38 eV. Within 1.5 eV of the Fermi level it is lowest (0.000) at +1.20 eV.", "The remaining notes are on the crystal's structure and ground state.", "The electrons with a U may settle in several states, and this is the lowest that a search found in this cell.", "The crystal comes out as a metal with its U, which suits insulators: a U favours moments, and an order of charges or orbitals that would open a gap can be missed."]}, "run_times": {"this_property": ["Our DFT code, r²SCAN+U single point with density of states (9 atoms, 648 k-points, 3,840-point k-mesh for the density of states, spin-polarised): 43 s on 16 vCPUs (Intel Xeon)."]}}